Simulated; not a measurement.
{"formula": "MgAl2TiO6", "space_group": "R3", "property": "point defect", "of": {"defect": "Li on Mg's site"}, "method": {"name": "r²SCAN supercell at one k-point, searched from several starting structures in PBEsol, corrected for its size, and set against HSE06's band edges", "program": "VASP 6.6.1, with our DFT code for the band edges and the permittivity, and pydefect 0.10.1 for the correction", "known_error": "Twenty-four acceptors' levels were 0.26 eV from measured ones on average, and mostly too deep, and localised holes were up to 0.8 eV too deep; formation energies were 0.5 eV off for Schottky and Frenkel pairs, nearly all in halides, and a like calculation of neutral oxygen vacancies was 0.8 eV off."}, "notes": ["Charges from +1 to −1 were calculated, in a supercell of 80 atoms whose images lie 9.8 Å apart. There, at one mean-value k-point, away from Γ, VASP relaxed ten defect structures with PBEsol, and then, with r²SCAN, the best at each charge that the defect held. A relaxation stops, often at its first step in the second functional, once it is predicted to gain under 4 meV more in the first or 8 meV in the second, and that gain is counted. One that runs out of steps may have up to 50 meV left. The size correction (after Kumagai and Oba) uses a static permittivity of 13.8 to 15.0 by axis.", "Only the nearest neighbours are listed, so longer bonds may be left out. In such a compound of Ti, HSE06's gap may be too wide as well as too narrow, and the levels' depths err with it. The edges' error also passes into the formation energies of charged states, and of those with a shallow or localised carrier.", "The remaining notes are on the crystal's structure and ground state.", "In a wide-gap oxide of Ti, V, Nb, Ta, Mo or W, the gap in r²SCAN is typically 0 to 15% below the measured edge of absorption, by our tests."], "caution": "Some of these results are doubtful; see the notes after them.", "structure": {"cell": {"a": 4.918, "c": 13.263}, "sites": [["Mg", "3a", 0, 0, 0], ["Al", "3a", 0, 0, 0.2132], ["Al", "3a", 0, 0, 0.7088], ["Ti", "3a", 0, 0, 0.5036], ["O", "9b", 0.03, 0.3474, 0.7814], ["O", "9b", 0.0552, 0.7004, 0.2782]], "relaxed_in": "r²SCAN", "starting_structure": "a calculated one from the Alexandria database"}, "values": {"host_band_gap_eV": 5.24, "stable_charges": [0, -1], "further_charges_may_be_stable": true, "transition_levels": [{"charges": "0/-1", "above_valence_band_eV": 1.25, "below_conduction_band_eV": 3.99, "kind": "hole localised at the defect"}], "formation_energy_with_fermi_level_at_valence_band_top_eV": {"0": 2.0, "-1": 3.25}, "formation_energy_with_fermi_level_in_mid_gap_eV": 0.63, "growth_for_these_energies": {"favours_the_defect": "most", "chemical_potentials_from_elements_at_0_K_eV": {"Li": -3.38, "Mg": -5.14}, "in_equilibrium_with": ["the phases into which the crystal would decompose, in its place", "O₂ gas at 1000 K and 1 bar", "solid Al₂O₃ from the Materials Project", "solid MgAl₂O₄ from the Materials Project", "solid LiAl₅O₈ from the Materials Project"]}, "unpaired_electrons": {"0": 1, "-1": 0}, "capture_of_a_carrier": {"charge_before": 0, "captures": "electron", "zero_phonon_line_eV": 3.99, "relaxation_energy_eV": 1.22, "mean_phonon_energy_meV": 73, "huang_rhys_factor": 16.7, "classical_barrier_to_nonradiative_capture_eV": 1.57, "emission_peak_if_radiative_eV": 2.77, "emission_width_at_300_K_eV": 0.75}}, "ground_state": {"method": "r²SCAN", "program": "our DFT code", "energy_above_hull_meV_per_atom": 46, "magnetic_order": "none"}, "notes_on_the_results": {"notes": ["Aligned by the mean electrostatic potential, HSE06's valence-band top lies 0.80 eV below r²SCAN's, and its conduction-band bottom 0.55 eV above r²SCAN's, whose gap is 3.89 eV with the supercell's settings. Unless it is said below, a deep level stays put while those edges move, so its depth changes by that edge's shift.", "At the level (0/−1) the hole is localised on a single O (one with 2 Al, 1 Li and 1 Ti neighbours). Its energy is taken from the orbital that it empties, in the distorted cell with that orbital filled, since r²SCAN would spread it out, and moves with the valence-band top from r²SCAN to HSE06. It isn't known whether the defect can turn positive, since no starting structure put a second hole into the first one's distortion.", "At a charge of −1, it has 6 O at 1.97 to 2.29 Å, where Mg had 6 O at 2.00 to 2.16 Å. At a charge of 0 the defect has the localised hole. 69% of its orbital is on one O, with 14% on another O nearby. The first O's 2 bonds to Al, of 1.83 to 1.91 Å, lengthen by 0.06 Å, its bond to Li, of 1.98 Å, lengthens by 0.29 Å, and its bond to Ti, of 2.00 Å, lengthens by 0.12 Å.", "These energies put the crystal 46 meV per atom above its competing phases of other formulas, so it is taken as level with them, which narrows the chemical potentials' range or fixes them.", "At a charge of 0 the defect can capture an electron from the conduction-band bottom, which frees 3.99 eV. The atoms then move, by 1.5 amu^½ Å in mass-weighted distance, and give 1.22 eV to phonons, so the emission peaks at 2.77 eV. Of that relaxation, 0.37 eV is the correction for the cell's size, mostly for the ions' polarisation beyond it. The motion and its forces are only those within the cell. By the forces that set off that motion, the phonons' mean energy is 73 meV, and so the Huang–Rhys factor is 17. That makes the band 0.70 eV wide at half its height in the cold, and 0.75 eV at 300 K. The two states' parabolas cross 1.6 eV up, which is the classical barrier to capture without light. Any error in HSE06's gap passes into these energies. Stiff modes rule the phonons' mean energy, so the Huang–Rhys factor is a lower bound. The electron is taken from its band's edge, though by this method it first traps itself in this crystal, by 0.86 eV, which would lower the zero-phonon line by as much. In our tests in GaN, this method's emission peaks were 0.15 to 0.9 eV too low.", "By this method a hole also traps itself in the perfect crystal, by 0.71 eV, so no more than the rest of its depth binds it to the defect.", "With the Fermi level at the valence-band top, the formation energy is 3.05 eV at a charge of +1. By these runs that charge is never stable, and in a larger cell the defect may not keep it.", "O₂ is taken as no richer than at 1000 K and 1 bar, and all else is at 0 K. With the Fermi level less than 1.99 eV below the conduction-band bottom its energy is below zero, so it would form until it had pushed the Fermi level back."]}, "run_times": {"this_property": ["Our DFT code, r²SCAN single point (10 atoms, 100 k-points): 6 s on 4 vCPUs (Intel Xeon).", "Our DFT code, HSE06 single point with band energies (10 atoms, 4×4×4 k-mesh, bands at 2 k-points): 18 s on 16 vCPUs (Intel Xeon).", "Our DFT code, r²SCAN single point with band energies (10 atoms, 6×6×6 k-mesh, bands at 4 k-points): 11 s on 4 vCPUs (Intel Xeon).", "Our DFT code, r²SCAN DFPT Γ-point phonons, permittivity and Born charges with their ground state (10 atoms, 100 k-points, further k-points of its own for the field's response): 15 s on 16 vCPUs (Intel Xeon).", "pydefect, finite-size charge corrections, 16 runs: 2 to 3 s each on 4 vCPUs (AMD EPYC), summing to 33 s.", "Its runs, timed or not, include those on the perfect crystal, and any on an element, but not those behind its hull of competing phases."]}}